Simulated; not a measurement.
{"formula": "SrCa2Pd8Pt", "space_group": "R-3m", "property": "optical response and colour of a metal", "method": {"name": "r²SCAN", "program": "dft", "known_error": "In our tests on 21 metals, its reflectance near 633 nm missed the measured one by 4 percentage points in the median, but by 19 to 28 in copper, TiN and AuAl₂, and in an earlier test by 38 in VN."}, "notes": ["The spectrum is that of independent particles, without local fields or spin–orbit coupling. The free electrons' damping isn't calculated, but taken as 0.1 eV. The transitions between bands are smeared by 0.1 eV, and their lifetimes, which would smooth peaks and dips, are left out.", "A reflectance is a flat surface's at normal incidence, and the colour is that of its mirror reflection in daylight. They and ε are means over polarisations. The film is free-standing and has that mean ε, and the sunlight is AM1.5G. The sphere is far smaller than the wavelength, and a value for a range is a mean over photon energy.", "The lowest plasmon is taken as the first energy at which ε₁ rises through zero with an ε₂ under 2, or under 5 if that zero is sharp. The strongest peak of energy loss can lie far higher. Over 8 eV ε₁ often grazes zero, so the plasmon can be many eV wide, and another zero could have counted. Its energy hasn't been tested against measurement."], "structure": {"cell": {"a": 5.391, "c": 26.572}, "sites": [["Sr", "3a", 0, 0, 0], ["Ca", "6c", 0, 0, 0.1412], ["Pd", "6c", 0, 0, 0.3324], ["Pd", "18h", 0.1656, 0.8344, 0.2482], ["Pt", "3b", 0, 0, 0.5]], "relaxed_in": "r²SCAN", "starting_structure": "a calculated one from the Open Quantum Materials Database"}, "values": {"unscreened_plasma_energy_of_free_electrons_eV": 3.0, "least_unscreened_plasma_energy_over_polarisations_eV": 2.28, "polarisation_of_plasmon_and_onset": "across c", "lowest_plasmon_eV": 8.59, "interband_onset_eV": null, "reflectance_percent": {"450 nm": 53, "550 nm": 60, "633 nm": 62, "650 nm": 62}, "permittivity_at_633_nm": {"ε1": -7.7, "ε2": 21}, "interband_ε2": {"0.5 eV": 62, "0.75 eV": 48, "1 eV": 52, "1.25 eV": 35, "1.5 eV": 23, "2 eV": 20, "3 eV": 9.3, "5 eV": 5.0}, "plasmonic_quality_−ε1/ε2_at_633_nm": 0.37, "colour_CIELAB": {"L*": 82, "a*": 0, "b*": 7, "C*": 7}, "sunlight_absorbed_by_an_opaque_piece_percent": 38, "daylight_through_a_10_nm_film_percent": 26, "width_of_hyperbolic_range_eV": 0.0, "absorption_of_a_small_sphere_in_water_um2_per_um3": {"400 to 700 nm": 20, "700 to 1350 nm": 4.9}, "mean_interband_ε2_from_800_to_2500_nm": 43}, "ground_state": {"method": "r²SCAN", "program": "dft", "energy_above_hull_meV_per_atom": 0, "magnetic_order": "none"}, "notes_on_the_results": {"notes": ["The free electrons' plasma energy is 3.00 eV (3.3 across c and 2.3 along c). The plasmon is given for light polarised across c, where the crystal conducts best. With the transitions between bands, the lowest plasmon lies at 8.59 eV, where that polarisation's ε₁ rises through zero and ε₂, with the free electrons' part, is 1.4.", "For light polarised across c, the ε₂ of the transitions between bands is already over 1 at 0.3 eV, the lowest energy that is looked at, so no onset is given. A clear window, in which it stays under 1 just above the plasmon, is looked for only where the plasmon lies under 5 eV.", "At 633 nm, depending on the polarisation, it reflects 59% across c and 68% along c, a contrast of 8 points by the unrounded values.", "The absorption of a small sphere of it in water has no strong, clear peak between 0.5 and 5 eV, but rises to 99 μm² per μm³ by 5 eV. The sphere's plasmon needs ε₁ near −3.5 and a small ε₂.", "From 0.3 eV, the lowest energy that is looked at, to 1.08 eV, ε₁ is negative for one polarisation and positive for another. But to count as hyperbolic it has to be larger in size than ε₂ in both, and no such range is 0.05 eV wide. Within that stretch it comes nearest at 0.36 eV, where ε is −75 + 99i across c and 36 + 97i along c."]}, "run_times": {"this_property": ["r²SCAN single point with independent-particle optics (12 atoms, 256 k-points, 222 bands, k·p interpolation between the k-points): 2.9 min on 4 vCPUs (AMD EPYC)."]}}